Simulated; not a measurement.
{"series": "Ions by the loss of Cp from IrCp(CO)L (L neutral), in the gas", "what_changes": "the ligand L", "about": "These values are gathered from the members' own records, and the series may have further members that aren't given here. A pair of members is compared in the methods that have both. The methods disagree on it if two put it in opposite orders, each by more than any stated margin, and it's otherwise too close to tell if one is within that margin. Signs are counted likewise. A percentage is null where the mean size is within the margin. Agreement between methods doesn't show that they're right.", "quantities": [{"quantity": "the threshold at 0 K of dissociative attachment, with the electron on what is lost, in eV"}, {"quantity": "the threshold at 0 K of dissociative ionisation, in eV", "methods_and_checks": ["A threshold is the least energy that an electron has to bring for the parts at rest, with no barrier or resonance calculated, and a negative one means that the step gives out energy. Single points in PySCF, in a triple-zeta basis with diffuse functions (quadruple zeta for CCSD(T)), on ωB97X-D3(BJ) structures, with a shared spin–orbit shift and, unless the value is vertical, zero-point energy. A member may never have been made. Each ion has the lowest form that any start reached. Other isomers weren't searched for, and may lie lower. The check that follows covers only the members that are marked as within it. On 16 measured thresholds of dissociative ionisation (of halomethanes, three hydrides and three carbonyls), ωB97M-V is off by a mean of 0.25 eV (2.1%), which passes the limit of 3% that was set beforehand, as do its trends."], "members": [{"member": "e⁻ + IrCp(C2H4)(CO) → Ir(C2H4)(CO)⁺ + Cp + 2 e⁻ (L = C2H4, ethylene)", "ωB97M-V": 11.85, "PBE0-D3(BJ)": 11.81, "r²SCAN-D4": 11.74, "B2GP-PLYP-D3(BJ)": 12.11}, {"member": "e⁻ + IrCp(vtms)(CO) → Ir(vtms)(CO)⁺ (rearranged) + Cp + 2 e⁻ (L = vtms, vinyltrimethylsilane)", "note": "Ir(vtms)(CO)⁺ has 1 new Ir–C contact at a bonding distance (2.33 Å). So this value isn't comparable with an intact ion's.", "ωB97M-V": 10.76, "PBE0-D3(BJ)": 10.64, "r²SCAN-D4": 10.54, "B2GP-PLYP-D3(BJ)": 10.94}, {"member": "e⁻ + IrCp(C2Me2)(CO) → Ir(C2Me2)(CO)⁺ + Cp + 2 e⁻ (L = C2Me2, 2-butyne)", "ωB97M-V": 10.84, "PBE0-D3(BJ)": 10.73, "r²SCAN-D4": 10.57, "B2GP-PLYP-D3(BJ)": 11.01}, {"member": "e⁻ + IrCp(CO)(N2) → Ir(CO)(N2)⁺ + Cp + 2 e⁻ (L = N2, dinitrogen)", "note": "ωB97M-V lies 0.30 eV outside the other functionals' range for this value, so the main value is unsure. In smaller compounds of transition metals where it did so, CCSD(T) usually lay towards the others.", "ωB97M-V": 11.51, "PBE0-D3(BJ)": 11.81, "r²SCAN-D4": 11.96, "B2GP-PLYP-D3(BJ)": 12.2}, {"member": "e⁻ + IrCp(CO)(CNMe) → Ir(CO)(CNMe)⁺ + Cp + 2 e⁻ (L = CNMe, methyl isocyanide)", "note": "The triplet of Ir(CO)(CNMe)⁺ lies too close to its singlet to be sure of its spin.", "ωB97M-V": 11.27, "PBE0-D3(BJ)": 11.32, "r²SCAN-D4": 11.31, "B2GP-PLYP-D3(BJ)": 11.64}, {"member": "e⁻ + IrCp(CO)(PF3) → Ir(CO)(PF3)⁺ + Cp + 2 e⁻ (L = PF3, trifluorophosphine)", "ωB97M-V": 12.42, "PBE0-D3(BJ)": 12.4, "r²SCAN-D4": 12.31, "B2GP-PLYP-D3(BJ)": 12.72}, {"member": "e⁻ + IrCp(CO)(PH3) → Ir(CO)(PH3)⁺ + Cp + 2 e⁻ (L = PH3, phosphine)", "ωB97M-V": 11.51, "PBE0-D3(BJ)": 11.49, "r²SCAN-D4": 11.44, "B2GP-PLYP-D3(BJ)": 11.79}, {"member": "e⁻ + IrCp(CO)(PMe3) → Ir(CO)(PMe3)⁺ + Cp + 2 e⁻ (L = PMe3, trimethylphosphine)", "ωB97M-V": 10.76, "PBE0-D3(BJ)": 10.63, "r²SCAN-D4": 10.53, "B2GP-PLYP-D3(BJ)": 10.94}, {"member": "e⁻ + IrCp(CO)(NH3) → Ir(CO)(NH3)⁺ + Cp + 2 e⁻ (L = NH3, ammine)", "ωB97M-V": 10.29, "PBE0-D3(BJ)": 10.4, "r²SCAN-D4": 10.45, "B2GP-PLYP-D3(BJ)": 10.83}, {"member": "e⁻ + IrCp(CO)(py) → Ir(CO)(py)⁺ + Cp + 2 e⁻ (L = py, pyridine)", "ωB97M-V": 10.01, "PBE0-D3(BJ)": 10.13, "r²SCAN-D4": 10.22, "B2GP-PLYP-D3(BJ)": 10.57}, {"member": "e⁻ + IrCp(CO)(NCMe) → Ir(CO)(NCMe)⁺ + Cp + 2 e⁻ (L = NCMe, acetonitrile)", "note": "IrCp(CO)(NCMe) has 1 further Ir–C contact at a bonding distance (2.06 Å).", "ωB97M-V": 10.3, "PBE0-D3(BJ)": 10.5, "r²SCAN-D4": 10.6, "B2GP-PLYP-D3(BJ)": 10.89}, {"member": "e⁻ + IrCp(CO)(OH2) → Ir(CO)(OH2)⁺ + Cp + 2 e⁻ (L = OH2, aqua)", "ωB97M-V": 10.39, "PBE0-D3(BJ)": 10.5, "r²SCAN-D4": 10.56, "B2GP-PLYP-D3(BJ)": 10.9}, {"member": "e⁻ + IrCp(CO)(thf) → Ir(CO)(thf)⁺ + Cp + 2 e⁻ (L = thf, tetrahydrofuran)", "ωB97M-V": 9.98, "PBE0-D3(BJ)": 10.03, "r²SCAN-D4": 10.07, "B2GP-PLYP-D3(BJ)": 10.46}, {"member": "e⁻ + IrCp(CO)(SMe2) → Ir(CO)(SMe2)⁺ + Cp + 2 e⁻ (L = SMe2, dimethyl sulfide)", "note": "The triplet of Ir(CO)(SMe2)⁺ lies too close to its singlet to be sure of its spin.", "ωB97M-V": 10.96, "PBE0-D3(BJ)": 10.88, "r²SCAN-D4": 10.79, "B2GP-PLYP-D3(BJ)": 11.23}], "agreement": {"margin": 0.05, "all methods": {"on_each_member's_sign": {"agree": 14, "disagree": 0}, "on_each_pair's_order": {"agree": 77, "disagree": 3, "too_close_to_tell": 11}}, "PBE0-D3(BJ) against ωB97M-V": {"on_each_member's_sign": {"agree": 14, "disagree": 0}, "on_each_pair's_order": {"agree": 85, "disagree": 0, "too_close_to_tell": 6}, "mean_difference": 0.03, "mean_absolute_difference_as_percent_of_the_mean_size": 1.0, "mean_absolute_difference_in_changes_between_members_as_percent_of_their_mean_size": 17.7}, "r²SCAN-D4 against ωB97M-V": {"on_each_member's_sign": {"agree": 14, "disagree": 0}, "on_each_pair's_order": {"agree": 77, "disagree": 3, "too_close_to_tell": 11}, "mean_difference": 0.0171, "mean_absolute_difference_as_percent_of_the_mean_size": 1.7, "mean_absolute_difference_in_changes_between_members_as_percent_of_their_mean_size": 30.7}, "B2GP-PLYP-D3(BJ) against ωB97M-V": {"on_each_member's_sign": {"agree": 14, "disagree": 0}, "on_each_pair's_order": {"agree": 81, "disagree": 1, "too_close_to_tell": 9}, "mean_difference": 0.384, "mean_absolute_difference_as_percent_of_the_mean_size": 3.5, "mean_absolute_difference_in_changes_between_members_as_percent_of_their_mean_size": 24.2}}}, {"quantity": "the threshold at 0 K of dissociative attachment, with the electron on what remains, in eV"}]}